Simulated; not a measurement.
{"reaction": "Si(SiH3)Cl3 → Si(SiH3)Cl2 + Cl", "what": "Loss of Cl from trichloro(silyl)silane as a radical, in the gas", "ligands": {"SiH3": "silyl"}, "about": "Each species is calculated as one uncharged molecule in vacuum, in its lowest form found, whatever its form in a real solid, liquid or vapour. Molecules are chosen to fill series, and some have never been made.", "series": ["Loss of Cl from M(SiH3)Cl3 as a radical, in the gas", "Loss of X from Si(SiH3)X3 as a radical, in the gas", "Loss of Cl from SiCl3Z as a radical, in the gas"], "method": {"program": "The DFT code, in Gaussian basis sets, with all electrons and scalar relativity (X2C).", "structures": "Shapes, conformers and spins were searched with the learned potential OrbMol-v2. The lowest few of each spin were then relaxed in PBE0-D3(BJ), which also gave the harmonic vibrations. That used x2c-TZVPPall on C and H, and the energies' basis on other atoms.", "energies": "Single points on those structures, each with a search for lower electronic states, in x2c-TZVPPall (quadruple zeta from K on) with added diffuse functions, and with no counterpoise correction. Open shells are unrestricted, and so is a singlet where that lowers it. Each species has the spin that is lowest in ωB97M-V, which is the main method. ωB97M(2) is a double hybrid.", "CCSD(T)": "On restricted Hartree–Fock orbitals, in x2c-TZVPPall, plus MP2's change on going to x2c-QZVPPall with added diffuse functions. Hf to Hg instead have cc-pwCVTZ-PP and cc-pwCVQZ-PP, with core potentials. The valence is correlated, with any shells just under it, and the rest is frozen. It isn't extrapolated to a complete basis.", "thermal_terms": "An ideal gas at 1 bar, of rigid rotors with PBE0-D3(BJ)'s unscaled harmonic vibrations. The entropy of modes under about 100 cm⁻¹ is damped by Grimme's formula. Only one conformer counts, so entropies and free energies of floppy molecules are rough. All the methods share these terms, and the spin–orbit shift.", "charges_and_bond_orders": "Intrinsic charges and spin populations come from the DFT code's own form of intrinsic atomic orbitals, and bond orders are Wiberg–Mayer indices in similar orbitals.", "spin_orbit_coupling": "Only degenerate radicals' first-order lowering is counted, from their PBE0 orbitals, or for a free atom from the DFT code's built-in PBE atom."}, "check_against_measurements": "On 36 measured main-group bond enthalpies (nearly all to H, halogens or alkyls, and none of them to Ga or In), ωB97M-V is off by a mean of 10 kJ/mol (3.1%), and passes the marks that were set beforehand. Its changes between like molecules are 18% off, and 40 of the 40 clear ones have the right sign. The other methods' mean errors are PBE0-D3(BJ) 4.7% on 39, r²SCAN-D4 5.4% on 39, ωB97M(2) 3.3%, CCSD(T) 3.3% on 38. Cases that the two ωB97M functionals were probably fitted to don't count for those.", "check_of_the_search": "Of 139 random reactions that were searched again, with 2.5 times the effort and other random starts, 0 of 263 species and 2 of 32 saddles came out over 4 kJ/mol lower. The largest fall in a barrier was 41 kJ/mol (13%). The reaction enthalpies moved by a mean of 0.1 kJ/mol (0.04%). That leaves out 1 whose repeat hadn't ended.", "products_less_reactants": {"enthalpy_at_298_K_kJ_per_mol": {"ωB97M-V": 453.7, "PBE0-D3(BJ)": 438.0, "r²SCAN-D4": 437.3, "ωB97M(2)": 451.0, "CCSD(T)": 444.4}, "agreement": "The 5 values agree on its sign. They span 16 kJ/mol, or 4% of ωB97M-V's.", "its_parts_kJ_per_mol": {"ωB97M-V electronic energy": 460.8, "spin–orbit shift": -3.7, "PBE0-D3(BJ) zero-point energy": -6.1, "heating to 298 K": 2.7}, "PBE0-D3(BJ)_entropy_at_298_K_J_per_mol_K": 150, "ωB97M-V_Gibbs_energy_at_1_bar_kJ_per_mol": {"298 K": 409, "500 K": 378, "700 K": 347}, "D3(BJ)_dispersion's_part_of_PBE0's_value_kJ_per_mol": 7.1}, "the_broken_bond_in_PBE0-D3(BJ)": {"ligand": "Cl", "distances_Å": {"Si–Cl": 2.044}, "bond_order": 0.89, "relaxed_force_constant_N_per_m": 279, "ligand's_intrinsic_charge_e": -0.3, "ligand's_Bader_charge_e": -0.75, "electronic_energy_to_part_the_unrelaxed_fragments_kJ_per_mol": 445, "their_relaxation_afterwards_kJ_per_mol": {"the rest": -1, "the ligand": 0}}, "ceilings_on_the_rate": {"method": "A rough ceiling, as no path was searched: the equilibrium constant, times the rate at which the two products would rejoin if every collision of hard spheres 5 Å across did so, and at most kT/h. A barrier to rejoining, a change of spin or the need to line up makes the real rate lower, perhaps by powers of ten. It's the forward rate alone, in the high-pressure limit, so a small molecule at a reactor's pressure can be far slower, and a surface far faster. The rates aren't checked against measurements, and an error of 10 kJ/mol changes one 8-fold at 300 °C. The methods share their entropies, whose error can be tenfold too, and isn't in the spread.", "200 °C": {"log10_of_the_rate_per_s": {"ωB97M-V": -32.3, "PBE0-D3(BJ)": -30.6, "r²SCAN-D4": -30.5, "ωB97M(2)": -32.0, "CCSD(T)": -31.3}, "spread_across_methods_in_powers_of_ten": 1.8, "in_ωB97M-V": {"set_by": "the products' parting", "ΔH_kJ_per_mol": 454, "log10_of_the_prefactor_of_exp(−ΔH/RT)_per_s": 17.8}}, "300 °C": {"log10_of_the_rate_per_s": {"ωB97M-V": -23.6, "PBE0-D3(BJ)": -22.2, "r²SCAN-D4": -22.1, "ωB97M(2)": -23.4, "CCSD(T)": -22.8}, "spread_across_methods_in_powers_of_ten": 1.5, "in_ωB97M-V": {"set_by": "the products' parting", "ΔH_kJ_per_mol": 454, "log10_of_the_prefactor_of_exp(−ΔH/RT)_per_s": 17.8}}, "400 °C": {"log10_of_the_rate_per_s": {"ωB97M-V": -17.5, "PBE0-D3(BJ)": -16.3, "r²SCAN-D4": -16.2, "ωB97M(2)": -17.3, "CCSD(T)": -16.8}, "spread_across_methods_in_powers_of_ten": 1.3, "in_ωB97M-V": {"set_by": "the products' parting", "ΔH_kJ_per_mol": 454, "log10_of_the_prefactor_of_exp(−ΔH/RT)_per_s": 17.7}}}, "species": [{"species": "Si(SiH3)Cl3", "name": "trichloro(silyl)silane", "formula": "H3Cl3Si2", "spin": "singlet", "starts_relaxed": {"by the learned potential": 16, "by DFT, until clearly higher": 4}, "in_PBE0-D3(BJ)": {"bonds_to_the_centre": [{"ligand": "SiH3", "count": 1, "distances_Å": {"Si–Si": 2.33}, "bond_order": 0.91, "relaxed_force_constant_N_per_m": 175, "ligand's_intrinsic_charge_e": 0.03}, {"ligand": "Cl", "count": 3, "distances_Å": {"Si–Cl": 2.044}, "bond_order": 0.89, "relaxed_force_constant_N_per_m": 279, "ligand's_intrinsic_charge_e": -0.3}], "angles_degrees": {"Cl–Si–Cl": [108], "Cl–Si–Si": [111]}, "centre's_charge_e": {"intrinsic": 0.87, "Bader": 1.75}, "dipole_moment_D": 1.59, "highest_filled_level_eV": -8.59, "orbital_gap_eV": 7.97, "zero_point_energy_kJ_per_mol": 80.2, "entropy_at_298_K_J_per_mol_K": 373, "strongest_harmonic_infrared_bands_[cm⁻¹,km/mol]": [[561, 104], [594, 218], [860, 210], [929, 77], [2242, 116]], "atoms_Å": "Si 0.000 0.000 0.000; Si -1.415 -1.332 -1.285; H -1.296 -2.734 -0.815; H -1.001 -1.223 -2.705; H -2.804 -0.842 -1.110; Cl -0.518 -0.103 1.975; Cl -0.114 1.954 -0.589; Cl 1.942 -0.609 -0.183"}}, {"species": "Si(SiH3)Cl2", "name": "dichloro(silyl)silicon", "formula": "H3Cl2Si2", "spin": "doublet", "⟨S²⟩_in_ωB97M-V": 0.752, "starts_relaxed": {"by the learned potential": 24, "by DFT, until clearly higher": 3}, "in_PBE0-D3(BJ)": {"bonds_to_the_centre": [{"ligand": "SiH3", "count": 1, "distances_Å": {"Si–Si": 2.35}, "bond_order": 0.95, "relaxed_force_constant_N_per_m": 150, "ligand's_intrinsic_charge_e": 0.04}, {"ligand": "Cl", "count": 2, "distances_Å": {"Si–Cl": 2.061}, "bond_order": 0.96, "relaxed_force_constant_N_per_m": 260, "ligand's_intrinsic_charge_e": -0.29}], "angles_degrees": {"Cl–Si–Cl": [108], "Cl–Si–Si": [109]}, "centre's_charge_e": {"intrinsic": 0.55, "Bader": 1.16}, "centre's_intrinsic_spin_population": 0.75, "dipole_moment_D": 1.56, "highest_filled_level_eV": -6.39, "orbital_gap_eV": 3.26, "zero_point_energy_kJ_per_mol": 74.1, "entropy_at_298_K_J_per_mol_K": 358, "strongest_harmonic_infrared_bands_[cm⁻¹,km/mol]": [[541, 72], [572, 97], [849, 261], [928, 73], [2236, 123]], "atoms_Å": "Si 0.000 0.000 0.000; Si -0.415 -1.875 -1.354; H -1.697 -2.521 -0.967; H -0.476 -1.411 -2.761; H 0.714 -2.821 -1.174; Cl -1.545 1.348 -0.209; Cl 0.088 -0.589 1.973"}}, {"species": "Cl", "name": "chlorine atom", "formula": "Cl", "smiles": "[Cl]", "spin": "doublet", "⟨S²⟩_in_ωB97M-V": 0.752}], "run_times": ["search over shapes, conformers and spins, with the learned potential OrbMol-v2, 2 runs (7 to 8 atoms): 20 to 23 s each on 4 vCPUs (AMD EPYC).", "PBE0-D3(BJ) relaxations and vibrations, in the DFT code, 3 runs (1 to 8 atoms): 5 to 275 s each on 4 vCPUs (AMD EPYC, Intel Xeon).", "single points in four functionals, with PBE0's charges and bond orders, in the DFT code, 3 runs (1 to 8 atoms): 7 to 65 s each on 4 vCPUs (AMD EPYC, Intel Xeon).", "CCSD(T) in a triple-zeta basis, and MP2 in a quadruple-zeta one, in the DFT code, 2 runs (7 to 8 atoms): 56 to 66 s each on 8 vCPUs (AMD EPYC).", "CCSD(T) in a triple-zeta basis, and MP2 in a quadruple-zeta one, in the DFT code (1 atoms): 4 s on 4 vCPUs (AMD EPYC).", "PBE0-D3(BJ) single points of the two unrelaxed fragments, in the DFT code (7 atoms): 7 s on 4 vCPUs (AMD EPYC)."]}